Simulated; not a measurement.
{"formula": "Ca3AgGa2", "space_group": "P4/mmm", "property": "Bader charges", "method": {"name": "r²SCAN, with Bader's analysis of the density", "program": "our DFT code", "known_error": "In our tests on over 100 crystals, our DFT code's and VASP's mean charges of an element differed by 0.01 e in the median, and by about 0.3 e at most, in perchlorates, where our DFT code's match a calculation with all the electrons."}, "notes": ["A Bader charge is not an oxidation state: in a salt it's usually smaller, and in an alloy it also counts how the atoms share the space.", "Our own script averages the atoms' charges, and gives any maximum of the density on a bond between two like atoms of a non-metal or metalloid to those atoms.", "Electrons between the atoms, as in an electride, count as an atom's unless the density has a maximum there."], "values": {"mean_charges_e": {"Ca": 1.31, "Ag": -1.28, "Ga": -1.33}, "mean_basin_volumes_Å3": {"Ca": 14.9, "Ag": 34.7, "Ga": 33.9}}, "structure": {"cell": {"a": 3.662, "c": 10.979}, "sites": [["Ca", "1a", 0, 0, 0], ["Ca", "2g", 0, 0, 0.3292], ["Ag", "1d", 0.5, 0.5, 0.5], ["Ga", "2h", 0.5, 0.5, 0.1613]], "relaxed_in": "r²SCAN", "starting_structure": "a calculated one from the Alexandria database"}, "ground_state": {"method": "r²SCAN", "program": "our DFT code", "energy_above_hull_meV_per_atom": 43, "magnetic_order": "none"}, "run_times": {"this_property": ["Our DFT code, r²SCAN single point with Bader charges (6 atoms, 588 k-points): 22 s on 4 vCPUs (Intel Xeon)."]}}